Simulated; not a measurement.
{"formula": "La3In5O12", "space_group": "Ia-3d", "property": "refractive index and optical absorption", "method": {"name": "r²SCAN by independent particles, moved to HSE06's gap, without excitons, local fields, phonons or spin–orbit coupling", "program": "dft", "known_error": "In our tests on 54 crystals with direct gaps over 1.2 eV, it missed the refractive index measured below the gap by 3% on average, while Abbe numbers were about a quarter too high, and absorption near the edge was often only half the measured."}, "notes": ["r²SCAN misplaces the f levels of La, so the transitions from or to them are unreliable.", "The onsets share the error of HSE06's gap. In our tests on 31 oxides and halides of Zn, Cd, Ga, In, Ge, Sn or Sb, HSE06's gap was nearly always narrower than the measured one, by 0.55 eV on average.", "The remaining notes are on the crystal's structure and ground state.", "The gap in r²SCAN is typically 20 to 30% too narrow, by our tests."], "values": {"refractive_index_at_long_wavelengths": 1.98, "electronic_permittivity": 3.92, "refractive_index_at_589_nm": 2.03, "abbe_number": 27, "onset_of_direct_absorption_at_1_per_μm_eV": 3.82, "onset_above_band_gap_eV": 0.15, "onset_of_direct_absorption_at_10_per_μm_eV": 4.49, "direct_absorption_at_589_nm_per_μm": 0, "efficiency_of_an_ideal_solar_cell_0.5_μm_thick_by_direct_absorption_percent": 0.2}, "structure": {"cell": {"a": 13.368}, "sites": [["La", "24c", 0.125, 0, 0.25], ["In", "16a", 0, 0, 0], ["In", "24d", 0.375, 0, 0.25], ["O", "96h", 0.0242, 0.0587, 0.6503]], "relaxed_in": "r²SCAN", "starting_structure": "a calculated one from the Alexandria database"}, "ground_state": {"method": "r²SCAN", "program": "dft", "energy_above_hull_meV_per_atom": 46, "magnetic_order": "none"}, "notes_on_the_results": {"notes": ["Every transition is moved up by 0.95 eV, which makes the least direct gap 3.67 eV, as in HSE06. That is also its band gap.", "The transition across r²SCAN's least direct gap, at Γ, is forbidden or nearly so: its Kane energy 2|p|²/m is under 0.01 eV. The first transition at that point whose mean Kane energy is 1 eV or more lies 0.14 eV higher.", "Up to 11 eV, the mean ε₂, smoothed by 0.1 eV, has peaks of 4.2 at 6.9 eV, 4.2 at 8.5 eV and 4.1 at 9.7 eV."]}, "run_times": {"this_property": ["HSE06 single point (80 atoms, 2×2×2 k-mesh): 38 s on 32 vCPUs (AMD EPYC).", "r²SCAN single point with independent-particle optics (80 atoms, 3×3×3 k-mesh, 732 bands, k·p interpolation between the k-points): 2.2 min on 16 vCPUs (AMD EPYC).", "r²SCAN single point with independent-particle optics (80 atoms, 3×3×3 k-mesh, 1 k-point for the optics, 271 empty bands): 61 s on 16 vCPUs (AMD EPYC).", "Together these used 72 vCPU-minutes."]}}